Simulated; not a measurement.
{"formula": "Na2ZnGe2Se6", "space_group": "I4/mcm", "property": "the gap in a hybrid made for molecules, with unscreened exchange at long range", "method": {"name": "a long-range corrected hybrid, starting from the crystal as relaxed in r²SCAN+rVV10", "program": "dft", "settings": {"hybrid": "CAM-B3LYP"}, "run_in": "CAM-B3LYP", "as_run": ["The DFT code calculated the crystal as relaxed in r²SCAN+rVV10, with no atom moved, in CAM-B3LYP, which has 19% exact exchange at short range and 65% at long range, with parameters fitted to molecules."], "in_general": "CAM-B3LYP (Yanai et al., 2004) and LC-ωPBE (Vydrov and Scuseria, 2006) lack a crystal's screening. Spin–orbit coupling and zero-point motion are left out. Allowing for those, in our tests CAM-B3LYP's gaps were 1 to 3 eV too wide in semiconductors and main-group oxides, and LC-ωPBE's 4 to 5, reaching 5 and 7 with partly filled d shells. CAM-B3LYP was within about 1 eV in alkali halides and alkaline-earth fluorides. The DFT code gives the levels and the moments. Our own scripts find the band edges, taking levels between the k-mesh's points from a like hybrid of shorter range."}, "notes": ["The DFT code calculated the crystal as relaxed in r²SCAN+rVV10, with no atom moved, in CAM-B3LYP, which has 19% exact exchange at short range and 65% at long range, with parameters fitted to molecules."], "values": {"band_gap_by_CAM-B3LYP_in_eV": 4.86}, "structure": {"cell": {"a": 7.745, "c": 18.72}, "sites": [["Na", "8f", 0, 0, 0.1163], ["Zn", "4b", 0, 0.5, 0.25], ["Ge", "8g", 0, 0.5, 0.0857], ["Se", "8h", 0.164, 0.664, 0], ["Se", "16l", 0.1691, 0.6691, 0.3379]], "relaxed_in": "r²SCAN+rVV10", "starting_structure": "a measured one from the Crystallography Open Database"}, "notes_on_the_results": {"notes": ["Band gap (CAM-B3LYP): 4.86 eV, indirect, from a point near k = (0.22, 0.22, 0) to the zone-boundary point k = (0, 0, 1). The least direct gap is 5.10 eV, at the zone-boundary point k = (0, 0, 1). r²SCAN+rVV10's own gap is 1.62 eV, and its least direct gap is 1.74 eV. Here k is in the reciprocal axes of the conventional cell."]}, "run_times": {"this_calculation": ["CAM-B3LYP single point (22 atoms, 3×3×3 k-mesh): 5.5 min on 16 vCPUs (Intel Xeon).", "The DFT code, double-range-separated hybrid single point with band energies (22 atoms, 3×3×3 k-mesh, bands at 7 k-points): 6.0 min on 16 vCPUs (AMD EPYC).", "Together these used 3.0 vCPU-hours."]}}